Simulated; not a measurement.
{"formula": "Sc2CuGa3", "space_group": "Pmm2", "property": "relaxed structure and formation energy", "method": {"name": "r²SCAN", "program": "dft", "known_error": "On alloys and other crystals with few anions or none in our tests, it missed measured formation enthalpies by 0.05 eV per atom and volumes by 1.5% on average. Its competing phases and elements may have used any of our builds. Put on one zero, their energies agreed within 0.13 meV per atom in nine of ten, but about one magnetic run in fifty ended in another state."}, "notes": ["A learned potential took the relaxation's first steps, and DFT finished it. No distortion of lower symmetry was looked for, except any that an order of spins or orbitals brings, so the crystal may be unstable against one.", "The hull is built from a list of measured and predicted phases of these elements, in the same method. Most of those were relaxed by a learned potential and then loosely by DFT, which in a few left the potential's cell as it was.", "In our tests the cohesive energies of 22 transition metals missed by 0.4 eV per atom on average, and a compound carries its elements' errors in proportion.", "The states at the Fermi level are averaged over about 0.1 eV.", "A label such as Sc1 counts that element's sites, in the structure's order.", "The formation energy is relative to hcp Sc (ferromagnetic in r²SCAN, unlike the real metal; the moments lower that metal by about 40 meV per Sc atom), fcc Cu and α-Ga.", "The relaxed crystal is itself among the listed phases, one from the Materials Project."], "structure": {"cell": {"a": 3.269, "b": 4.245, "c": 7.352}, "sites": [["Sc", "1a", 0, 0, 0], ["Sc", "1b", 0, 0.5, 0.4952], ["Cu", "1c", 0.5, 0, 0.3269], ["Ga", "1c", 0.5, 0, 0.6531], ["Ga", "1d", 0.5, 0.5, 0.1735], ["Ga", "1d", 0.5, 0.5, 0.8334]], "relaxed_in": "r²SCAN", "before_relaxation": {"source": "a calculated one from the Materials Project", "space_group": "Pmm2", "cell": {"a": 3.262, "b": 4.25, "c": 7.373}, "sites": [["Sc", "1a", 0, 0, 0], ["Sc", "1b", 0, 0.5, 0.4948], ["Cu", "1c", 0.5, 0, 0.3269], ["Ga", "1c", 0.5, 0, 0.6524], ["Ga", "1d", 0.5, 0.5, 0.1736], ["Ga", "1d", 0.5, 0.5, 0.8334]]}}, "values": {"formation_energy_eV_per_atom": -0.597, "energy_above_hull_meV_per_atom": 31, "cohesive_energy_eV_per_atom": 4.01, "band_gap_eV": 0.0, "states_at_fermi_level_per_eV_per_atom": 0.58, "unenhanced_sommerfeld_coefficient_mJ_per_K2_per_mol_of_atoms": 1.36, "density_g_per_cm3": 5.9, "volume_Å3_per_atom": 17.0, "magnetic_order": "none", "list_of_orders": [{"order": "parallel spins", "energy_meV_per_magnetic_atom": -1.6}, {"order": "no moments", "energy_meV_per_magnetic_atom": 0}], "dimensions_of_bonding": 3, "is_polar": true, "nearest_neighbours_Å": {"Cu–Ga": 2.4, "Ga–Ga": 2.5, "Sc–Ga": 2.87, "Sc–Cu": 2.91}, "neighbours": {"Sc1": "2 Cu at 2.91 Å, 10 Ga (4 at 2.95, 4 at 2.97 and 2 at 3.03 Å) and 2 Sc at 3.27 Å", "Sc2": "8 Ga (2 at 2.87, 4 at 2.92 and 2 at 2.98 Å), 4 Cu at 2.95 Å and 2 Sc at 3.27 Å", "Cu": "3 Ga at 2.40 Å and 6 Sc (2 at 2.91 and 4 at 2.95 Å)", "Ga1": "1 Cu at 2.40 Å, 2 Ga at 2.50 Å and 6 Sc (4 at 2.92 and 2 at 3.03 Å)", "Ga2": "2 Cu at 2.40 Å, 1 Ga at 2.50 Å and 6 Sc (2 at 2.87 and 4 at 2.97 Å)", "Ga3": "3 Ga at 2.50 Å and 6 Sc (4 at 2.95 and 2 at 2.98 Å)"}, "shortest_distances_of_other_pairs_Å": {"Cu–Cu": 3.27}, "lowest_mixture_of_other_formulas": [{"formula": "Sc3CuGa5", "space_group": "P-62m", "share_of_atoms": 0.75, "formation_energy_eV_per_atom": -0.627, "structure_is_by_analogy": true}, {"formula": "ScCuGa", "space_group": "Imm2", "share_of_atoms": 0.25, "formation_energy_eV_per_atom": -0.561, "structure_is_from": "Alexandria"}], "energy_above_that_mixture_meV_per_atom": 13}, "notes_on_the_results": {"notes": ["The crystal lies 31 meV per atom above another structure of this formula, one built by analogy with a form of Lu₂CuGa₃, in space group P3m1. That structure has a formation energy of −0.629 eV per atom and 17.2 Å³ per atom, and is listed with 6 atoms in its primitive cell. On its own mesh of k-points, that structure's gap is zero in r²SCAN.", "No state is clearly lower than this one, of those found from eight collinear starts. The list's distances and energies, per Sc, are from rougher runs with fewer k-points, on the structure relaxed from parallel spins. With the two compared states relaxed and with the full k-points, the lowest of them lies 0.1 meV per Sc below this state, which is too little to count."]}, "run_times": {"relaxation_and_ground_state": ["r²SCAN single point, 9 runs: from 6 s (6 atoms, 288 k-points, light settings) to 91 s (12 atoms, 144 k-points, spin-polarised, light settings) on 4 vCPUs, summing to 3.9 min.", "r²SCAN single point, 4 runs: from 7 s (6 atoms, 288 k-points, spin-polarised, light settings) to 12 s (12 atoms, 189 k-points, spin-polarised, light settings) on 16 vCPUs, summing to 38 s.", "r²SCAN single point (12 atoms, 144 k-points, spin-polarised, light settings): 3 s on one H100 GPU.", "r²SCAN relaxation (6 atoms, 360 k-points, 5 steps): 10 s on 16 vCPUs (AMD EPYC).", "r²SCAN relaxation (6 atoms, 880 k-points, 5 steps): 25 s on 4 vCPUs (Intel Xeon 6975P-C).", "r²SCAN relaxation (6 atoms, 880 k-points, spin-polarised, 5 steps): 6 s on one H100 GPU.", "r²SCAN single point with band energies (6 atoms, 432 k-points, bands at 366 k-points): 35 s on 4 vCPUs (Intel Xeon 6975P-C).", "Together these used 33 vCPU-minutes and 10 s of an H100."]}}